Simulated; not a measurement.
{"material": "amorphous SiO₂/largely crystalline HfO₂ with an oxide layer of 50% Ga and 50% Li", "family": "dipole layers between amorphous silica and largely crystalline hafnia", "design": {"dopant": "Li", "codopant": "Ga", "share": 50}, "added_cations_1e14_per_cm2": {"Ga": 3.63, "Li": 3.63}, "method": "Learned potentials made this structure. NEP89 quenched the two films, and PET-MAD relaxed them, and then, with every mass set to 25 u, melted the middle of the stack at 5000 K, held it at 3200 K for 4.5 ps, cooled it to 1400 K in 9 ps and then to 100 K, and relaxed it. r²SCAN at 500 eV (PAW, Γ point, dipole correction) then relaxed it for up to 12 steps, towards 0.12 eV/Å. Atoms tagged 0 stayed where the potentials put them, and those tagged 2 moved as one body. The undoped stacks' and crystalline oxides' values were calculated beforehand in the DFT code, with the same PAW files. A threshold shift is the vacuum step of a blank, which is the same stack with a layer of HfO₂, less this stack's.", "check_against_measurements": "This method missed its check: for six elements, differences between mean shifts were 0.32 V off, where 0.25 was allowed and predicting no change gives 0.44. That supports a large change's direction, and not its size. The other quantities are unchecked. No measured shift was compared for Ga. No measured shift was compared for Li.", "limits": "There is no silicon channel, gate metal or fixed charge, and the layer was put at the interface by hand. The potentials have no explicit long-range electrostatics. PET-MAD's energies favour large dipoles more than r²SCAN's do, so it probably exaggerates differences between layers. The slab's free faces can set its gap. The melt's height is fixed by an assumed volume for each oxide, which the added thickness mostly repeats.", "note": "This is one small glass. Its step scatters from glass to glass by 0.6 to 1.2 V, depending on the layer, so only the mean of many is a prediction. A state's shares are as the DFT code divides it among the atoms, and another division would give other shares.", "zero_of_the_shifts": "The blank only adds HfO₂ to HfO₂, which should shift nothing, yet its vacuum step lies 0.26 ± 0.05 V from that of the stack with no layer, for an unknown cause. So the zero of these shifts is unsure by about that much, and those from the blank were mostly more negative than the measured ones.", "threshold_shift_of_all_cells_V": {"mean": -0.603, "standard_error": 0.082, "cells": 127, "mean_from_the_stack_with_no_layer": -0.336}, "r2SCAN": {"vacuum_step_hafnia_less_silica_eV": -1.348, "slab_gap_eV": 4.131, "highest_filled_state_shares": {"O": 0.93, "Si": 0.05, "Hf": 0.0, "Ga": 0.0, "Li": 0.02}, "lowest_empty_state_shares": {"O": 0.54, "Si": 0.03, "Hf": 0.25, "Ga": 0.16, "Li": 0.02}, "threshold_shift_V": -0.509, "largest_force_left_eV_per_angstrom": 0.098, "dopants": {"Ga": {"effective_coordination_number": 3.9, "oxygen_bond_angstrom": 1.86, "share_of_its_oxygens_on_Si": 0.44, "share_of_its_oxygens_on_Hf": 0.62}, "Li": {"effective_coordination_number": 2.8, "oxygen_bond_angstrom": 1.944, "share_of_its_oxygens_on_Si": 0.45, "share_of_its_oxygens_on_Hf": 0.64}}, "Si_O_Si_bridges": 42, "oxygens_on_one_Si": 12, "O_O_bonds": 0}, "structure_from_the_learned_potentials": {"cell_angstrom": [10.5, 10.5, 28.0], "elements": "O O Si O Si O O O O O Si Si O O O O O O O Si O O Si O O O O O Si O O O O Si O Si O Si O O Si O O O Si O O O Si O Si Si Si Si Si O O O O O O O O O Si Si Si Si O Si O Si Hf O O O Hf Hf O O O O O O Hf Hf O O O O O O O O O O O O O O O Hf Hf O O Hf Hf O O Hf Hf O O O Hf O O Hf Hf Hf O Hf O O O O O Hf O O Hf Hf O Hf O O O O Hf Hf O O Hf Hf Ga O Ga Li O Ga Ga O Li O Li O Li O O O", "tags": "0001001101111000001110110011010100000101011001001011111111001111100000001122122121212221211112212222221121111222212211221121211222112111121211121111111111111111", "positions_angstrom": [[3.497, 2.172, 6.182], [4.709, 10.22, 8.509], [0.591, 2.062, 8.544], [7.55, 2.616, 9.362], [2.102, 1.363, 6.192], [1.678, 7.81, 5.084], [0.788, 2.108, 10.136], [2.876, 3.244, 11.325], [9.574, 1.588, 8.2], [8.738, 0.333, 10.308], [6.812, 4.001, 9.688], [7.611, 5.336, 12.349], [5.4, 3.824, 10.468], [1.025, 2.388, 5.527], [9.637, 4.157, 6.275], [4.038, 8.484, 5.736], [7.383, 0.137, 8.151], [5.687, 0.768, 6.342], [4.798, 7.326, 10.681], [3.96, 4.338, 10.911], [10.066, 6.231, 10.309], [10.448, 8.305, 8.817], [4.666, 0.985, 9.54], [7.716, 4.808, 10.819], [1.365, 6.654, 7.465], [8.922, 6.267, 7.896], [8.227, 8.14, 10.006], [2.318, 7.777, 9.757], [2.509, 8.99, 5.842], [8.484, 8.244, 14.438], [2.26, 10.498, 5.317], [3.12, 0.961, 10.059], [4.19, 7.248, 8.113], [8.236, 1.189, 9.019], [9.948, 6.637, 5.549], [6.011, 10.142, 7.483], [7.526, 5.428, 5.855], [3.695, 6.926, 9.582], [5.747, 3.474, 6.257], [6.066, 9.466, 14.199], [4.978, 2.168, 6.796], [9.048, 6.111, 12.946], [7.153, 4.27, 13.44], [4.911, 2.234, 8.44], [9.001, 5.64, 6.404], [6.594, 6.606, 12.409], [5.216, 6.1, 6.217], [1.629, 1.094, 7.741], [1.606, 6.744, 14.357], [0.963, 3.523, 7.904], [5.018, 6.762, 12.175], [9.333, 7.177, 9.2], [7.653, 9.577, 13.987], [2.142, 1.83, 10.959], [9.066, 6.757, 14.537], [3.358, 5.355, 9.812], [4.272, 5.245, 12.292], [1.74, 1.029, 12.305], [6.573, 4.87, 8.31], [2.074, 9.091, 7.395], [7.71, 9.659, 12.331], [5.666, 0.9, 10.732], [5.373, 7.811, 16.366], [8.184, 0.276, 14.899], [8.67, 9.393, 11.018], [6.244, 4.941, 6.703], [4.938, 7.596, 6.745], [1.471, 7.997, 8.39], [6.199, 8.6, 7.017], [1.042, 6.544, 5.866], [1.518, 5.007, 5.582], [0.704, 3.779, 6.302], [9.723, 9.332, 18.705], [6.404, 0.12, 17.146], [6.388, 6.466, 21.101], [9.888, 3.943, 20.911], [6.424, 3.722, 18.765], [8.138, 5.351, 21.393], [8.133, 9.23, 22.847], [8.137, 5.902, 15.528], [6.388, 3.942, 20.909], [8.429, 7.998, 17.805], [2.887, 6.466, 21.102], [1.117, 10.381, 19.186], [4.637, 5.352, 21.393], [1.136, 0.104, 21.379], [8.141, 6.791, 22.913], [8.129, 5.144, 19.284], [9.887, 1.223, 21.093], [8.196, 10.369, 19.321], [4.935, 5.133, 15.353], [8.247, 2.659, 18.464], [4.66, 5.012, 19.05], [4.635, 9.231, 22.85], [4.637, 6.79, 22.916], [0.936, 2.673, 18.531], [6.384, 9.194, 20.897], [4.636, 3.977, 22.862], [9.888, 6.469, 21.091], [4.635, 1.535, 22.907], [9.888, 9.197, 20.895], [6.388, 7.941, 22.483], [4.32, 8.661, 14.893], [3.415, 10.339, 14.425], [2.887, 9.192, 20.896], [6.89, 4.188, 15.455], [9.834, 3.848, 18.858], [2.994, 10.308, 17.186], [3.785, 7.473, 18.457], [1.136, 5.351, 21.392], [9.888, 7.939, 22.478], [1.138, 3.978, 22.864], [1.137, 1.535, 22.909], [1.214, 5.062, 19.345], [2.887, 7.94, 22.484], [2.886, 1.218, 21.091], [2.622, 7.528, 15.337], [4.588, 6.166, 17.222], [9.887, 2.685, 22.491], [6.387, 2.684, 22.489], [4.762, 2.517, 19.137], [4.7, 1.128, 17.68], [8.136, 3.977, 22.865], [3.833, 2.817, 14.046], [2.885, 3.942, 20.908], [0.996, 7.966, 18.288], [3.065, 2.349, 17.252], [4.635, 0.102, 21.377], [1.132, 6.79, 22.913], [6.387, 1.218, 21.095], [1.327, 1.092, 17.327], [2.914, 3.754, 18.738], [8.137, 1.535, 22.911], [2.819, 9.073, 18.808], [4.536, 10.314, 19.236], [1.062, 1.534, 15.44], [2.682, 5.236, 17.266], [1.136, 9.23, 22.849], [2.475, 1.459, 14.128], [8.137, 0.105, 21.378], [9.846, 0.308, 17.261], [6.058, 2.723, 16.891], [8.057, 1.265, 16.684], [2.887, 2.684, 22.487], [3.692, 4.582, 14.17], [4.264, 7.643, 13.22], [8.304, 6.207, 17.596], [6.947, 8.792, 16.629], [10.088, 8.92, 11.661], [1.165, 6.218, 17.844], [10.46, 7.104, 11.813], [2.018, 5.206, 14.139], [5.945, 0.05, 12.227], [10.001, 5.358, 17.477], [1.273, 9.527, 12.251], [6.596, 5.289, 17.335], [6.462, 9.641, 19.062], [8.373, 2.955, 15.729], [1.377, 7.453, 12.883], [0.094, 6.758, 15.03]]}, "structure_after_r2SCAN": {"cell_angstrom": [10.5, 10.5, 28.0], "elements": "O O Si O Si O O O O O Si Si O O O O O O O Si O O Si O O O O O Si O O O O Si O Si O Si O O Si O O O Si O O O Si O Si Si Si Si Si O O O O O O O O O Si Si Si Si O Si O Si Hf O O O Hf Hf O O O O O O Hf Hf O O O O O O O O O O O O O O O Hf Hf O O Hf Hf O O Hf Hf O O O Hf O O Hf Hf Hf O Hf O O O O O Hf O O Hf Hf O Hf O O O O Hf Hf O O Hf Hf Ga O Ga Li O Ga Ga O Li O Li O Li O O O", "tags": "0001001101111000001110110011010100000101011001001011111111001111100000001122122121212221211112212222221121111222212211221121211222112111121211121111111111111111", "positions_angstrom": [[3.497, 2.172, 6.182], [4.709, 10.22, 8.509], [0.591, 2.062, 8.544], [7.546, 2.61, 9.365], [2.102, 1.363, 6.192], [1.678, 7.81, 5.084], [0.792, 2.106, 10.134], [2.871, 3.244, 11.328], [9.574, 1.588, 8.2], [8.731, 0.32, 10.307], [6.807, 3.996, 9.684], [7.613, 5.306, 12.337], [5.396, 3.815, 10.467], [1.025, 2.388, 5.527], [9.637, 4.157, 6.275], [4.038, 8.484, 5.736], [7.383, 0.137, 8.151], [5.687, 0.768, 6.342], [4.785, 7.329, 10.7], [3.959, 4.336, 10.912], [10.074, 6.22, 10.292], [10.448, 8.305, 8.817], [4.673, 0.984, 9.54], [7.716, 4.806, 10.801], [1.365, 6.654, 7.465], [8.922, 6.267, 7.896], [8.223, 8.126, 9.994], [2.319, 7.776, 9.755], [2.509, 8.99, 5.842], [8.423, 8.165, 14.446], [2.26, 10.498, 5.317], [3.127, 0.97, 10.053], [4.19, 7.248, 8.113], [8.236, 1.189, 9.019], [9.948, 6.637, 5.549], [6.011, 10.142, 7.483], [7.526, 5.428, 5.855], [3.697, 6.927, 9.583], [5.747, 3.474, 6.257], [6.056, 9.444, 14.198], [4.978, 2.168, 6.796], [9.047, 6.08, 12.923], [7.18, 4.219, 13.416], [4.911, 2.234, 8.44], [9.001, 5.64, 6.404], [6.588, 6.569, 12.415], [5.216, 6.1, 6.217], [1.629, 1.094, 7.741], [1.608, 6.725, 14.333], [0.963, 3.523, 7.904], [5.013, 6.751, 12.19], [9.336, 7.171, 9.195], [7.64, 9.519, 13.97], [2.146, 1.827, 10.958], [9.063, 6.7, 14.518], [3.365, 5.355, 9.812], [4.267, 5.237, 12.294], [1.744, 1.004, 12.291], [6.573, 4.87, 8.31], [2.074, 9.091, 7.395], [7.694, 9.6, 12.316], [5.672, 0.885, 10.732], [5.386, 7.721, 16.358], [8.226, 0.208, 14.862], [8.666, 9.374, 11.007], [6.244, 4.941, 6.703], [4.938, 7.596, 6.745], [1.471, 7.997, 8.39], [6.199, 8.6, 7.017], [1.042, 6.544, 5.866], [1.518, 5.007, 5.582], [0.704, 3.779, 6.302], [9.778, 9.191, 18.682], [6.47, 0.001, 17.133], [6.446, 6.303, 21.084], [9.946, 3.78, 20.894], [6.477, 3.58, 18.741], [8.196, 5.188, 21.376], [8.192, 9.067, 22.83], [8.183, 5.793, 15.504], [6.446, 3.778, 20.892], [8.488, 7.853, 17.79], [2.946, 6.302, 21.086], [1.173, 10.239, 19.162], [4.695, 5.188, 21.376], [1.194, -0.06, 21.362], [8.199, 6.628, 22.896], [8.195, 5.002, 19.264], [9.945, 1.059, 21.076], [8.254, 10.219, 19.3], [4.969, 5.059, 15.334], [8.306, 2.521, 18.442], [4.722, 4.87, 19.023], [4.693, 9.068, 22.834], [4.696, 6.627, 22.899], [0.993, 2.528, 18.517], [6.443, 9.031, 20.881], [4.694, 3.814, 22.845], [9.946, 6.305, 21.074], [4.694, 1.372, 22.891], [9.946, 9.034, 20.879], [6.446, 7.777, 22.467], [4.314, 8.649, 14.937], [3.452, 10.346, 14.412], [2.946, 9.028, 20.88], [6.927, 4.088, 15.427], [9.896, 3.698, 18.842], [3.055, 10.152, 17.151], [3.79, 7.317, 18.438], [1.194, 5.188, 21.375], [9.946, 7.776, 22.461], [1.196, 3.814, 22.847], [1.195, 1.371, 22.893], [1.277, 4.919, 19.325], [2.946, 7.777, 22.467], [2.945, 1.055, 21.075], [2.612, 7.514, 15.319], [4.646, 6.047, 17.208], [9.946, 2.521, 22.474], [6.445, 2.52, 22.472], [4.817, 2.373, 19.13], [4.752, 0.992, 17.665], [8.194, 3.814, 22.849], [3.852, 2.789, 14.033], [2.944, 3.778, 20.891], [1.039, 7.824, 18.279], [3.119, 2.206, 17.247], [4.694, -0.061, 21.36], [1.191, 6.627, 22.896], [6.445, 1.055, 21.078], [1.382, 0.953, 17.305], [2.975, 3.612, 18.72], [8.195, 1.372, 22.895], [2.868, 8.937, 18.793], [4.588, 10.165, 19.212], [1.093, 1.466, 15.446], [2.744, 5.098, 17.238], [1.194, 9.066, 22.833], [2.485, 1.442, 14.111], [8.195, -0.058, 21.361], [9.901, 0.171, 17.236], [6.085, 2.618, 16.88], [8.118, 1.147, 16.668], [2.945, 2.521, 22.47], [3.694, 4.551, 14.166], [4.288, 7.628, 13.26], [8.377, 6.061, 17.583], [6.996, 8.65, 16.632], [10.085, 8.9, 11.652], [1.233, 6.08, 17.831], [10.459, 7.084, 11.798], [2.025, 5.183, 14.138], [5.897, -0.022, 12.225], [10.071, 5.218, 17.457], [1.288, 9.5, 12.232], [6.66, 5.164, 17.318], [6.512, 9.526, 19.053], [8.398, 2.859, 15.719], [1.393, 7.418, 12.852], [0.094, 6.752, 14.992]]}, "run_times": ["melt and quench of 2 cells with the learned potential PET-MAD, 64 runs (160 atoms): 3,092 to 6,317 s each on 4 vCPUs (AMD EPYC, Intel Xeon).", "r²SCAN relaxation, 128 runs (160 atoms): 94 to 675 s each on 16 vCPUs (AMD EPYC, Intel Xeon).", "HSE06 single point, 4 runs (160 atoms): 408 to 799 s each on 16 vCPUs (AMD EPYC, Intel Xeon)."]}